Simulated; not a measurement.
{"formula": "Lu2CoGe2", "space_group": "C2/m", "property": "relaxed structure and formation energy", "method": {"name": "r²SCAN", "program": "dft", "known_error": "On magnetic metals in our tests, it missed measured formation enthalpies by 0.08 eV per atom and volumes by 2% on average. Its competing phases and elements may have used one too. Put on one zero, their energies agreed within 0.13 meV per atom in nine of ten, but about one magnetic run in fifty ended in another state."}, "notes": ["A learned potential took the relaxation's first steps, and DFT finished it. No distortion of lower symmetry was looked for, except any that an order of spins or orbitals brings, so the crystal may be unstable against one.", "The hull is built from a list of measured and predicted phases of these elements, in the same method. Most of those were relaxed by a learned potential and then loosely by DFT, which in a few left the potential's cell as it was.", "In our tests the cohesive energies of 22 transition metals missed by 0.4 eV per atom on average, and a compound carries its elements' errors in proportion.", "The states at the Fermi level are averaged over about 0.1 eV.", "A label such as Lu1 counts that element's sites, in the structure's order.", "The formation energy is relative to hcp Lu (ferromagnetic in r²SCAN, unlike the real metal; the moments lower it by about 25 meV per atom), ferromagnetic fcc Co (lower in r²SCAN than its usual form) and diamond Ge.", "Our list of phases has no other structure of this formula, so none was compared.", "r²SCAN puts the magnetic metals Cr, Fe and Co too low in energy beside many of their compounds, so one that has been made can seem unstable, most of all where that element is among its competing phases. In our tests, the formation energies of CoSb, Co₂P, Zr₂Co, HfCo₂, FeGe, FeSi and Cr₃Si lay about 0.1 to 0.2 eV per atom above measured ones, but those of Pt's alloys with Cr or Fe (CrPt₃, FePt, FePt₃ and Fe₃Pt) lay about as far below."], "caution": "Some of these results are doubtful; see the notes after them.", "values": {"formation_energy_eV_per_atom": -0.731, "energy_above_hull_meV_per_atom": 12, "cohesive_energy_eV_per_atom": 4.96, "band_gap_eV": 0.0, "states_at_fermi_level_per_eV_per_atom": 0.47, "unenhanced_sommerfeld_coefficient_mJ_per_K2_per_mol_of_atoms": 1.12, "density_g_per_cm3": 10.03, "volume_Å3_per_atom": 18.34, "magnetic_order": "antiferromagnetic", "kind_of_order_is_decided_in_this_method": false, "net_moment_μB_per_formula_unit": 0.0, "dimensions_of_bonding": 3, "is_polar": false, "nearest_neighbours_Å": {"Co–Ge": 2.35, "Lu–Ge": 2.85}, "neighbours": {"Lu1": "7 Ge at 2.87 to 3.10 Å, 4 Co (1 at 2.88, 2 at 3.00 and 1 at 3.11 Å) and 4 Lu (1 at 3.37, 1 at 3.42 and 2 at 3.59 Å)", "Lu2": "6 Ge at 2.85 to 3.01 Å, 2 Co at 2.94 Å and 6 Lu at 3.42 to 3.70 Å", "Co": "4 Ge (2 at 2.35, 1 at 2.43 and 1 at 2.57 Å) and 6 Lu at 2.88 to 3.11 Å", "Ge1": "3 Co (2 at 2.35 and 1 at 2.57 Å), 1 Ge at 2.81 Å and 6 Lu at 2.85 to 3.10 Å", "Ge2": "1 Co at 2.43 Å, 1 Ge at 2.58 Å and 7 Lu at 2.87 to 3.01 Å"}, "shortest_distances_of_other_pairs_Å": {"Co–Co": 3.58}, "lowest_mixture_of_other_formulas": [{"formula": "Lu3Co2Ge3", "space_group": "Cmcm", "share_of_atoms": 0.8, "formation_energy_eV_per_atom": -0.71, "structure_is_by_analogy": true}, {"formula": "LuGe", "space_group": "Cmcm", "share_of_atoms": 0.2, "formation_energy_eV_per_atom": -0.876, "structure_is_by_analogy": true}], "energy_above_that_mixture_meV_per_atom": 12}, "structure": {"cell": {"a": 10.125, "b": 4.11, "c": 9.916, "beta": 117.24}, "sites": [["Lu", "4i", 0.0065, 0, 0.3331], ["Lu", "4i", 0.1888, 0, 0.116], ["Co", "4i", 0.2736, 0, 0.6572], ["Ge", "4i", 0.3444, 0, 0.4394], ["Ge", "4i", 0.4837, 0, 0.1215]], "relaxed_in": "r²SCAN", "before_relaxation": {"source": "a calculated one from the Materials Project", "space_group": "C2/m", "cell": {"a": 10.109, "b": 4.107, "c": 9.919, "beta": 117.19}, "sites": [["Lu", "4i", 0.0076, 0, 0.3337], ["Lu", "4i", 0.1889, 0, 0.1168], ["Co", "4i", 0.2733, 0, 0.6581], ["Ge", "4i", 0.3443, 0, 0.4393], ["Ge", "4i", 0.4837, 0, 0.1213]]}}, "notes_on_the_results": {"notes": ["The relaxed crystal is itself among the listed phases, one from the Materials Project, and the Materials Project or the COD lists a sample in its space group.", "The magnetic order is undecided, since the lowest states are too close to rank with confidence. DFT often gives a metal weak moments that the real one lacks, so this one's may not be real."]}, "run_times": {"relaxation_and_ground_state": ["r²SCAN single point, 5 runs (10 atoms): from 19 s (200 k-points, light settings) to 2.9 min (64 k-points, spin-polarised) on 4 vCPUs, summing to 4.8 min.", "r²SCAN single point, 14 runs: from 15 s (10 atoms, 540 k-points) to 90 s (20 atoms, 270 k-points, spin-polarised) on 16 vCPUs (AMD EPYC), summing to 8.9 min.", "r²SCAN relaxation, 2 runs (10 atoms, 240 k-points): 13 s (2 steps) and 20 s (7 steps) on 16 vCPUs (AMD EPYC).", "r²SCAN single point with band energies (20 atoms, 270 k-points, bands at 187 k-points, spin-polarised): 2.5 min on 16 vCPUs (AMD EPYC).", "Together these used 3.5 vCPU-hours."]}}